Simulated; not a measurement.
{"formula": "Sc12Ni6Sn", "space_group": "Im-3", "property": "Mössbauer parameters", "of": {"nucleus": "119Sn"}, "method": {"name": "r²SCAN", "program": "dft", "known_error": "In our tests its isomer shifts missed 27 measured ones by 0.12 mm/s on average, and its splittings were typically a quarter off, and too large for tin(II)."}, "notes": ["The parameters are for atoms at rest. Velocities are for the γ ray of 23.87 keV.", "The hyperfine field rests on the calculated magnetic order, leaves out its orbital and dipolar parts, and isn't given as a value. At Sb in Pd₂MnSb it was 15% too large (Phys. Rev. C 13, OSTI 7362589).", "The isomer shift is against CaSnO₃ or SnO₂, from the density at the nucleus by a straight line that is fitted to the measured shifts of 27 sites. How well it ranks similar crystals hasn't been tested.", "The values leave out spin–orbit coupling."], "caution": "The crystal's structure or ground state is in some doubt; see the notes after the results.", "structure": {"cell": {"a": 9.019}, "sites": [["Sc", "24g", 0, 0.1895, 0.2996], ["Ni", "12e", 0.1299, 0, 0.5], ["Sn", "2a", 0, 0, 0]], "relaxed_in": "r²SCAN", "starting_structure": "a calculated one from the Alexandria database"}, "values": {"sites": {"Sn": {"isomer_shift_mm_per_s": 1.6, "quadrupole_splitting_mm_per_s": 0, "contact_hyperfine_field_T": null}}}, "ground_state": {"method": "r²SCAN", "program": "dft", "energy_above_hull_meV_per_atom": 10, "magnetic_order": "ferromagnetic", "kind_of_order_is_decided_in_this_method": false}, "notes_on_the_results": {"notes": ["At Sn the calculation gives a contact hyperfine field of −0.1 T, counted as positive along the crystal's net spin moment.", "By Löwdin's projections, Sn's valence shell holds 1.44 s and 3.71 p electrons. These counts move charge from anions to cations, so they compare only between sites with like neighbours, and to about 0.03 electron. In a few test crystals an s electron was worth about +3.6 mm/s of shift, and a p electron −0.4.", "The remaining notes are on the crystal's structure and ground state.", "The magnetic order is undecided, since the lowest states are too close to rank with confidence. DFT often gives a metal weak moments that the real one lacks, so this one's may not be real."]}, "run_times": {"this_property": ["r²SCAN single point with electric field gradients, 2 runs (19 atoms, spin-polarised): 46 s (256 k-points) and 56 s (8×8×8 k-mesh) on 16 vCPUs.", "r²SCAN single point (19 atoms, 256 k-points, spin-polarised): 49 s on 16 vCPUs (AMD EPYC).", "Together these used 40 vCPU-minutes."]}}